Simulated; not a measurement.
{"formula": "SrPdAu4In", "space_group": "I-4m2", "property": "optical response and colour of a metal", "method": {"name": "r²SCAN", "program": "dft", "known_error": "In our tests on 21 metals, its reflectance near 633 nm missed the measured one by 4 percentage points in the median, but by 19 to 28 in copper, TiN and AuAl₂, and in an earlier test by 38 in VN."}, "notes": ["The spectrum is that of independent particles, without local fields or spin–orbit coupling. The free electrons' damping isn't calculated, but taken as 0.1 eV. The transitions between bands are smeared by 0.1 eV, and their lifetimes, which would smooth peaks and dips, are left out.", "A reflectance is a flat surface's at normal incidence, and the colour is that of its mirror reflection in daylight. They and ε are means over polarisations. The film is free-standing and has that mean ε, and the sunlight is AM1.5G. The sphere is far smaller than the wavelength, and a value for a range is a mean over photon energy.", "r²SCAN puts the filled d bands of Au too high, so any transitions from them begin too low, in a true metal by some tenths of an eV.", "The lowest plasmon is taken as the first energy at which ε₁ rises through zero with an ε₂ under 2, or under 5 if that zero is sharp."], "values": {"unscreened_plasma_energy_of_free_electrons_eV": 4.2, "least_unscreened_plasma_energy_over_polarisations_eV": 3.61, "polarisation_of_plasmon_and_onset": "across c", "lowest_plasmon_eV": null, "interband_onset_eV": null, "reflectance_percent": {"450 nm": 57, "550 nm": 57, "633 nm": 63, "650 nm": 65}, "permittivity_at_633_nm": {"ε1": -8.8, "ε2": 17}, "interband_ε2": {"0.5 eV": 21, "0.75 eV": 33, "1 eV": 43, "1.25 eV": 44, "1.5 eV": 36, "2 eV": 16, "3 eV": 9.0, "5 eV": 5.3}, "plasmonic_quality_−ε1/ε2_at_633_nm": 0.53, "colour_CIELAB": {"L*": 81, "a*": 3, "b*": 2, "C*": 4}, "sunlight_absorbed_by_an_opaque_piece_percent": 37, "daylight_through_a_10_nm_film_percent": 28, "width_of_hyperbolic_range_eV": 0.0, "absorption_of_a_small_sphere_in_water_um2_per_um3": {"400 to 700 nm": 21, "700 to 1350 nm": 3.8}, "mean_interband_ε2_from_800_to_2500_nm": 37}, "structure": {"cell": {"a": 7.255, "c": 5.381}, "sites": [["Sr", "2a", 0, 0, 0], ["Pd", "2c", 0, 0.5, 0.25], ["Au", "8g", 0.305, 0.305, 0], ["In", "2d", 0, 0.5, 0.75]], "relaxed_in": "r²SCAN", "starting_structure": "a calculated one, made by putting other elements into a structure from the Materials Project or the Crystallography Open Database and relaxing it with the learned potential PET-OMat"}, "ground_state": {"method": "r²SCAN", "program": "dft", "energy_above_hull_meV_per_atom": 0, "magnetic_order": "none"}, "notes_on_the_results": {"notes": ["The free electrons' plasma energy is 4.20 eV (4.5 across c and 3.6 along c). The plasmon is given for light polarised across c, where the crystal conducts best. That polarisation's ε₁ first rises through zero at 0.71 eV, but with an ε₂ of 43 that is too damped to count as a plasmon. That polarisation has no plasmon up to 23 eV.", "Up to 8 eV, the mean ε₂ of the transitions between bands has a local peak of 46 at 1.2 eV. For light polarised across c, the ε₂ of the transitions between bands is already over 1 at 0.3 eV, the lowest energy that is looked at, so no onset is given.", "The absorption of a small sphere of it in water has no strong, clear peak between 0.5 and 5 eV, but rises to 86 μm² per μm³ by 5 eV. The sphere's plasmon needs ε₁ near −3.5 and a small ε₂.", "From 0.87 eV to 1.32 eV, ε₁ is negative for one polarisation and positive for another, and that is the widest of several such stretches. But to count as hyperbolic it has to be larger in size than ε₂ in both, and no such range is 0.05 eV wide. Within that stretch it comes nearest at 1.22 eV, where ε is −6.8 + 39i across c and 10 + 59i along c."]}, "run_times": {"this_property": ["r²SCAN single point with independent-particle optics (7 atoms, 8×8×8 k-mesh, 111 bands, k·p interpolation between the k-points): 85 s on 4 vCPUs (AMD EPYC)."]}}